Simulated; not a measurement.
{"material": "amorphous Si₉₁La₉ oxide", "family": "silicate glasses and oxynitrides", "design": {"base": "Si", "second": "La", "second_percent": 9, "third": null, "third_percent": 0, "fourth": null, "fourth_percent": 0, "nitrogen": 0}, "nominal_atomic_percent": {"La": 3.05, "O": 66.16, "Si": 30.8}, "method": "One cell of this glass, which learned potentials quenched from the melt and DFT then relaxed. One cell's values scatter about the glass's. Springs kept the hot anions from pairing. So fast a quench leaves more disorder than a real glass has, and the composition may really crystallise or unmix. VASP then calculated the cells in r²SCAN+rVV10 at one k-point, without spin. A cell counts as relaxed if no force is over 0.15 eV/Å. A learned potential proposes how the ions follow a strain or a field, and directions in which it slides are pinned. That can leave one cell's modulus a fifth too high. The moduli are Voigt's averages, an upper bound. Neighbours are counted within 1.32 times the cation's usual distance to its three nearest anions, and their means are over the cations. The mean bond length averages each kind of bond's median. The formation energy is from the elements' crystals and molecules, whose runs had their own cutoff and k-meshes, with no correction. The electrons' responses are plain r²SCAN's. The spectrum is of independent electrons on a finer mesh, with the empty bands raised by HSE06's shift. Tauc's line is fitted where α is 30,000 to 200,000 per cm, and no gap is given where it ends well below the cells' lowest transitions. The index is at 633 nm, from ε∞ in a finite field, with that spectrum's dispersion.", "check_against_measurements": {"summary": "Against measurements on dense films and bulk glasses of oxides and oxynitrides, this method's mean error, and its root-mean-square error in a change, were: density 1% low and 5% (45 cases); Young's modulus 18% low and 21% (29 cases); index 1% high and 3% (34 cases); dielectric constant κ 3% low and 37% (76 cases); Tauc gap 13% low and 23% (31 cases, and 1 with no value). Over amorphous materials of all sorts, they were 1% high and 2% for 50 bond lengths, and 1% high and 13% for 53 coordination numbers. No formation energy or thermal conductivity was compared.", "properties": {"density": {"bar": "met", "least_change_taken_as_resolved": "12%"}, "Young's modulus": {"bar": "missed, with an error in a change of 21% (23% among films), against a bar of 11% and 64% for predicting no change", "least_change_taken_as_resolved": "26%"}, "refractive index": {"bar": "missed, with an error in a change of 4.1% among films, against a bar of 3.5% and 19% for predicting no change", "least_change_taken_as_resolved": "7%"}, "dielectric constant κ": {"bar": "missed, with an error in a change of 37% (45% among films), against a bar of 15% and 90% for predicting no change", "least_change_taken_as_resolved": "57%"}, "Tauc gap": {"bar": "missed, with an error in a change of 23%, against a bar of 9% and 39% for predicting no change", "least_change_taken_as_resolved": "26%"}, "mean bond length": {"bar": "missed, with an error in a change of 2.7% among films, against a bar of 2% and 22% for predicting no change", "least_change_taken_as_resolved": "4%"}, "mean coordination number": {"bar": "missed, with an error in a change of 13% (15% among films), against a bar of 10% and 69% for predicting no change", "least_change_taken_as_resolved": "17%"}}}, "atoms_in_the_cell": {"La": 4, "O": 68, "Si": 31}, "density_g_per_cm3": 2.71, "youngs_modulus_gpa": 63.792, "mean_coordination": 4.2, "mean_bond_length_angstrom": 1.754, "formation_energy_ev_per_atom": -3.049, "static_dielectric_constant": 5.901, "refractive_index": 1.531, "tauc_gap_ev": 6.537, "bulk_modulus_gpa": 33.521, "shear_modulus_gpa": 26.966, "electronic_dielectric_constant": 2.319, "hse06_gap_between_levels_at_gamma_ev": 6.137, "failures": [], "structure_from_the_learned_potential": {"cubic_cell_side_angstrom": 11.605, "positions_angstrom": {"La": [[10.469, 4.037, 1.257], [9.507, 6.194, 9.675], [1.501, 1.373, 2.724], [9.593, 0.475, 2.04]], "O": [[9.254, 9.697, 3.8], [10.063, 6.625, 5.187], [1.761, 11.011, 9.75], [3.628, 3.415, 6.704], [5.843, 11.101, 0.929], [11.596, 5.77, 10.333], [7.578, 1.001, 4.03], [5.105, 0.169, 4.627], [11.2, 2.942, 3.287], [4.858, 4.806, 1.874], [9.541, 4.035, 10.541], [3.727, 10.788, 2.526], [4.717, 3.79, 9.077], [2.525, 7.871, 6.553], [6.741, 10.105, 3.503], [9.556, 0.329, 7.205], [5.437, 6.662, 0.153], [11.083, 10.249, 5.57], [4.569, 9.239, 7.225], [2.346, 4.713, 10.546], [6.187, 4.153, 11.238], [3.416, 11.602, 0.056], [7.241, 10.764, 5.938], [5.721, 1.663, 10.172], [8.284, 2.499, 6.795], [2.488, 0.437, 4.478], [4.074, 4.267, 4.291], [5.265, 10.739, 9.265], [6.966, 0.597, 8.052], [0.866, 0.35, 0.607], [9.085, 7.018, 0.194], [1.312, 1.164, 7.884], [9.779, 6.269, 2.558], [10.855, 4.205, 5.716], [0.274, 5.466, 3.648], [3.909, 2.979, 11.51], [11.077, 1.987, 9.511], [1.611, 3.312, 4.764], [11.392, 8.232, 3.659], [8.628, 1.876, 9.316], [7.602, 3.708, 4.672], [8.547, 5.101, 6.733], [1.887, 6.302, 8.488], [3.374, 2.563, 2.445], [8.593, 2.714, 2.406], [6.177, 4.111, 6.92], [5.925, 2.741, 2.984], [1.179, 3.322, 0.872], [8.458, 10.473, 1.135], [2.291, 10.449, 7.159], [1.042, 3.828, 8.575], [1.949, 1.967, 10.325], [9.212, 9.35, 7.12], [4.242, 9.078, 0.496], [7.736, 7.86, 2.59], [2.222, 5.449, 5.909], [4.979, 8.185, 9.669], [7.46, 11.304, 10.502], [4.256, 5.86, 7.45], [7.423, 5.514, 1.516], [6.908, 8.93, 7.955], [7.556, 8.32, 5.284], [10.686, 6.062, 7.736], [9.897, 1.888, 0.213], [3.508, 9.656, 4.9], [11.459, 10.475, 8.114], [11.395, 10.948, 3.088], [6.772, 8.898, 11.419]], "Si": [[10.324, 10.517, 6.976], [7.165, 10.424, 0.235], [4.52, 3.551, 2.874], [6.643, 11.358, 4.542], [4.714, 4.291, 7.553], [1.316, 11.154, 8.201], [0.157, 3.976, 4.394], [1.939, 0.304, 11.077], [7.619, 3.86, 6.268], [7.435, 2.597, 3.494], [6.342, 0.328, 9.519], [4.297, 10.631, 1.026], [8.474, 6.772, 1.638], [5.321, 8.184, 11.265], [7.823, 8.931, 3.776], [1.222, 5.226, 9.478], [10.88, 9.767, 4.024], [2.343, 3.349, 11.397], [10.102, 5.511, 6.38], [5.155, 3.139, 10.489], [10.817, 6.715, 3.77], [9.747, 2.443, 10.317], [5.425, 9.277, 8.56], [7.679, 9.323, 6.578], [5.966, 5.275, 0.812], [8.412, 1.289, 7.823], [3.691, 11.092, 4.145], [2.733, 6.39, 7.125], [2.914, 4.07, 5.389], [0.927, 2.285, 8.968], [3.183, 9.325, 6.436]]}}, "structure_relaxed_by_dft": {"cubic_cell_side_angstrom": 11.55, "positions_angstrom": {"La": [[10.423, 4.083, 1.185], [9.514, 6.279, 9.556], [1.545, 1.346, 2.782], [9.765, 0.511, 1.821]], "O": [[9.228, 9.544, 3.827], [9.993, 6.554, 5.112], [1.682, 10.96, 9.77], [3.612, 3.337, 6.653], [5.746, 11.133, 0.932], [11.548, 5.591, 10.289], [7.626, 1.003, 4.025], [5.137, 0.225, 4.641], [11.129, 2.864, 3.22], [4.83, 4.742, 1.874], [9.28, 4.14, 10.401], [3.672, 10.8, 2.589], [4.746, 3.754, 8.992], [2.458, 7.806, 6.438], [6.707, 10.055, 3.492], [9.515, 0.294, 7.156], [5.364, 6.648, 0.254], [11.065, 10.153, 5.563], [4.507, 9.069, 7.255], [2.404, 4.741, 10.557], [6.142, 4.147, 11.177], [3.249, 0.063, 0.175], [7.254, 10.704, 5.91], [5.717, 1.639, 10.129], [8.198, 2.445, 6.733], [2.51, 0.492, 4.589], [4.04, 4.223, 4.267], [5.19, 10.668, 9.251], [6.915, 0.523, 8.004], [0.668, 0.371, 0.625], [8.989, 7.043, 0.147], [1.285, 1.135, 7.868], [9.754, 6.284, 2.479], [10.794, 4.133, 5.661], [0.256, 5.386, 3.574], [3.887, 2.907, 11.42], [10.957, 2.326, 9.219], [1.59, 3.249, 4.702], [11.41, 8.163, 3.64], [8.554, 1.826, 9.257], [7.717, 3.709, 4.593], [8.545, 5.051, 6.741], [1.906, 6.357, 8.49], [3.435, 2.456, 2.434], [8.599, 2.67, 2.284], [6.146, 4.111, 6.779], [5.963, 2.726, 2.997], [1.211, 3.34, 0.939], [8.377, 10.506, 1.221], [2.284, 10.361, 7.198], [1.301, 3.849, 8.475], [1.819, 1.981, 10.319], [9.167, 9.246, 7.094], [4.149, 9.09, 0.539], [7.651, 7.804, 2.576], [2.149, 5.361, 5.903], [4.967, 8.115, 9.699], [7.414, 11.204, 10.469], [4.211, 5.81, 7.37], [7.406, 5.468, 1.502], [6.866, 8.893, 7.954], [7.454, 8.241, 5.279], [10.73, 6.05, 7.636], [9.977, 2.03, 0.056], [3.543, 9.648, 4.93], [11.383, 10.371, 8.116], [11.371, 10.867, 3.088], [6.692, 8.882, 11.505]], "Si": [[10.273, 10.42, 6.947], [7.09, 10.42, 0.312], [4.539, 3.49, 2.882], [6.669, 11.324, 4.518], [4.701, 4.249, 7.467], [1.286, 11.077, 8.205], [0.13, 3.902, 4.326], [1.794, 0.341, 11.077], [7.614, 3.836, 6.195], [7.496, 2.57, 3.438], [6.302, 0.291, 9.481], [4.209, 10.645, 1.073], [8.413, 6.762, 1.6], [5.251, 8.166, 11.305], [7.764, 8.859, 3.774], [1.302, 5.212, 9.445], [10.845, 9.681, 4.015], [2.346, 3.36, 11.381], [10.082, 5.462, 6.324], [5.143, 3.112, 10.419], [10.783, 6.667, 3.716], [9.648, 2.592, 10.137], [5.379, 9.196, 8.57], [7.626, 9.252, 6.559], [5.933, 5.241, 0.826], [8.347, 1.24, 7.759], [3.712, 11.098, 4.211], [2.685, 6.351, 7.073], [2.878, 4.006, 5.36], [0.946, 2.343, 8.87], [3.153, 9.248, 6.43]]}}, "run_times": ["melt and quench on the learned potential PET-MAD-S 1.6 (with VASP's single points, to correct its pressure), 5 runs (98 to 103 atoms): 4,999 to 7,957 s each on 4 vCPUs (AMD EPYC, Intel Xeon).", "r²SCAN+rVV10 relaxation in VASP, 6 runs (98 to 103 atoms): 268 to 1,241 s each on 16 vCPUs (AMD EPYC, Intel Xeon).", "r²SCAN response to a field in VASP, 4 runs (98 to 103 atoms): 1,172 to 2,334 s each on 16 vCPUs (AMD EPYC, Intel Xeon).", "r²SCAN+rVV10 force constants in VASP, 4 runs (98 to 103 atoms): 522 to 762 s each on 16 vCPUs (AMD EPYC, Intel Xeon).", "r²SCAN+rVV10 elastic constants in VASP, 6 runs (98 to 103 atoms): 852 to 1,592 s each on 16 vCPUs (AMD EPYC, Intel Xeon).", "HSE06 levels in VASP, 4 runs (98 to 103 atoms): 157 to 249 s each on 16 vCPUs (AMD EPYC, Intel Xeon).", "r²SCAN optical spectrum in VASP, 4 runs (98 to 103 atoms): 382 to 855 s each on 16 vCPUs (AMD EPYC, Intel Xeon).", "melt and quench on the learned potential PET-MAD-S 1.6 (98 atoms): 2,945 s on 4 vCPUs (Intel Xeon)."]}